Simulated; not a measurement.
{"formula": "Y4GeCSb", "space_group": "Cmcm", "property": "orbital make-up of the electronic states", "method": {"name": "r²SCAN, with Löwdin's projections of the states", "program": "our DFT code", "known_error": "In our tests on 61 crystals, our DFT code and VASP agreed within 0.05 eV on a centre and 1 point on a share nine times in ten, but another choice of orbitals often changes a share by 10 to 60% of itself, and typically moves a centre by 0.1 eV, or by 0.3 for an early metal's d and 0.7 for a metal's p."}, "notes": ["Our DFT code projects the states on free atoms' orbitals, made orthogonal by Löwdin's method, and our own script averages over energy, so counts and shares are approximate.", "A shell's centre is the mean energy of the middle 80% of its filled states, over all its element's atoms, and its marks are the means around their 10% and 90% points. Its count includes its share of the bonds, so a formally empty shell has one too.", "Energies are from the Fermi level, and states are counted down to −17 eV. A shell may have gaps between its marks, so its centre is a mean and needn't be a level. Weight in a distant band can pull a mark far out, and the centre too.", "Densities of states are of both spins, and are converged to about 5%, except beside narrow peaks and in dips. Those at the Fermi level are averaged over about 0.1 eV, so beside a steep edge they take in its tail.", "The rest of the states lies in shells that aren't named, such as most elements' outer s, or in no orbital, as between the atoms. Most metals' empty p shells aren't projected on, so their neighbours' counts and shares take in part of that weight.", "The d shell of Y is wide enough to take in part of the neighbours' states, so its weight in the filled states and at the Fermi level can be too high.", "These states are calculated without spin–orbit coupling, which would split Sb 5p."], "values": {"filled_shells": {"Y 4d": {"electrons_per_atom": 1.9, "centre_eV": null, "lower_mark_eV": null, "upper_mark_eV": -0.7}, "Ge 4s": {"electrons_per_atom": 1.4, "centre_eV": -8.44, "lower_mark_eV": -8.6, "upper_mark_eV": -7.6}, "Ge 4p": {"electrons_per_atom": 3.4, "centre_eV": -2.16, "lower_mark_eV": -3.6, "upper_mark_eV": -1.4}, "C 2p": {"electrons_per_atom": 3.3, "centre_eV": -2.74, "lower_mark_eV": -4.2, "upper_mark_eV": -1.6}, "Sb 5s": {"electrons_per_atom": 1.5, "centre_eV": -10.16, "lower_mark_eV": -10.4, "upper_mark_eV": -9.4}, "Sb 5p": {"electrons_per_atom": 3.9, "centre_eV": -3.4, "lower_mark_eV": -4.4, "upper_mark_eV": -2.3}}, "states_at_the_fermi_level_per_eV_per_atom": 0.54, "mean_states_per_eV_per_atom_in_ranges_from_the_fermi_level": {"−1.5 to 0 eV": 0.19, "−0.3 to 0 eV": 0.37, "0 to 0.3 eV": 0.77, "0 to 1.5 eV": 0.78}, "shares_at_the_fermi_level_percent": {"Y 4d": 89, "Ge 4p": 3, "C 2p": 2, "Sb 5p": 1, "the rest": 5}, "states_at_the_fermi_level_per_eV_per_atom_of_its_element": {"Y 4d": 0.84, "Ge 4s": 0.009, "Ge 4p": 0.1, "C 2p": 0.08, "Sb 5s": 0.009, "Sb 5p": 0.053}}, "structure": {"cell": {"a": 6.702, "b": 15.412, "c": 6.713}, "sites": [["Y", "4c", 0, 0.0824, 0.25], ["Y", "4c", 0, 0.4087, 0.25], ["Y", "8d", 0.25, 0.25, 0], ["Ge", "4c", 0, 0.8865, 0.25], ["C", "4c", 0, 0.2471, 0.25], ["Sb", "4c", 0, 0.6071, 0.25]], "relaxed_in": "r²SCAN", "starting_structure": "a calculated one from the Alexandria database"}, "ground_state": {"method": "r²SCAN", "program": "our DFT code", "energy_above_hull_meV_per_atom": 36, "magnetic_order": "none"}, "notes_on_the_results": {"notes": ["Part of Y 4d lies far down, among the s bands, which pull its lower mark down to −8.0 eV, and can pull its centre too, which comes out at −2.91 eV, so neither is given as a value.", "Within 1.5 eV of the Fermi level the density of states, per eV and atom and averaged over about 0.1 eV, is highest (1.33) at the upper end of that range. Within 1.5 eV of the Fermi level it is lowest (0.049) at −0.65 eV."]}, "run_times": {"this_property": ["Our DFT code, r²SCAN single point with density of states (14 atoms, 6×6×6 k-mesh, 1,210-point k-mesh for the density of states): 53 s on 16 vCPUs (AMD EPYC)."]}}